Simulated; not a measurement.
{"material": "amorphous ZnSnO₃", "defect": "H in place of O", "method": "These results are calculated by density functional theory, in the hybrid HSE06 unless a key names another functional. The film is modelled by 6 periodic cells, with no surface, which were chosen from 8 for a low energy and a wide gap. First the learned potential PET-MAD-S 1.6 quenched them from the melt at about 60 K/ps, with springs to keep hot anions from pairing. r²SCAN then aged each by keeping whichever of over 100 local disturbances lowered it, and r²SCAN+rVV10 relaxed it to zero stress. Plain r²SCAN then relaxed its atoms once more. Each site is a random O atom of a cell. The film only relaxes about the defect, and isn't melted or annealed with it, so an impurity that was there during growth may be bonded otherwise. Our plane-wave PAW DFT code relaxed each charge at fixed volume and spin, first in r²SCAN (500 eV) from distorted starts and from the neighbouring charges' structures, and then in HSE06 (450 eV) from the best of those, at the k-point (¼, ¼, ¼), with Γ too for the band edges. Spin–orbit coupling and zero-point motion are left out. Charged cells have Kumagai and Oba's correction, and vertical levels that of Gake et al., both in our own code, with the film's dielectric constants from perturbation theory in r²SCAN, at Γ in one to three of its cells.", "known_error": "In our tests, mostly on vacancies, H and main-group guests in oxides and nitrides, a site's thermodynamic level in HSE06 moved by 0.05 eV in VASP at the same structures (root mean square), by 0.2 in a cell four times as large, and by 0.2 with 60% more starts, which moved a mean of six sites by 0.1. Most hardly moved, and a few by 1 eV or more. Those starts moved HSE06's vertical levels by 0.4 eV, and formation energies in both HSE06 and r²SCAN by 0.2, apart from two sites in Si₃N₄. Where we compared them, HSE06's gaps of such cells lay from about 1.5 eV under measured ones (SiO₂ and AlN) to about 1 over (Nb₂O₅), so whether a level near an edge is in a real film's gap isn't settled.", "check_against_measurements": "In HSE06, eleven vertical levels in amorphous oxides were 0.9 eV from measured absorption, photoemission and detrapping energies (root mean square), which misses our bar of 0.6, though an absorption also has the attraction that these leave out. The error in a change was 1.2 eV, against 2.1 for predicting none. HSE06's thermodynamic levels in two silicate glasses failed against redox potentials in melts: under 80% of pairs were in order, and changes were worse than predicting none. A melt compensates each charge and these cells don't, and the errors follow the defect's charge, by about 1 eV for each unit.", "warnings": [], "definitions": "A level is the Fermi level at which two relaxed charges are equal in energy, whatever barrier lies between them. A vertical level keeps the atoms of its first charge, and has no attraction between electron and hole. Each method's edges are its own highest filled and lowest empty levels of the same cell with nothing added. They can be tail states, and they and the film's own traps can lie on the miscoordinated atoms that a fast quench leaves. U is the level at which a charge gains an electron less that at which it loses one. It is given only at sites where every carrier is on or beside the defect, so its mean needn't be the difference of the mean levels. A carrier counts as spread if under about half of it lies in a sphere of 15 atoms' volume. So small a cell can't hold a shallow, hydrogen-like state. A state with no unpaired electron is spin-restricted. Each method has its own state of each charge, which is the lowest that it found, except that one with a spread carrier has to be 0.7 eV lower to count, and one with a carrier trapped elsewhere 0.5 eV. Charges that weren't tried can be lower, as the film itself can trap further carriers. A bond is any contact within 0.45 Å of the covalent radii's sum that no third atom bridges at over 80°. Formation energies have the Fermi level at the method's own valence edge, and exchange atoms with H₂ molecules and O₂ molecules. They leave out what the glass itself gained, where undoing the defect shows a gain.", "charges_tried": ["+1", "0", "−1"], "sites": 6, "levels": [{"charges": "+1/0", "above_valence_edge_in_hse06_ev": {"mean": 3.04, "standard_deviation": 0.01, "sites": 2}, "below_conduction_edge_in_hse06_ev": {"mean": -0.62, "standard_deviation": 0.01, "sites": 2}, "above_valence_edge_by_site_in_hse06_ev": [3.03, null, null, null, 3.05, null], "above_valence_edge_in_r2scan_ev": {"mean": 2.07, "standard_deviation": 0.04, "sites": 2}, "notes_on_hse06": ["At 4 of the 6 sites there is no value, as a carrier is spread over the cell at charge 0.", "At 2 of the 6 sites it lies above the conduction edge, so charge 0 is at best metastable.", "At 2 of the 6 sites the spin changes on the atoms beside the H, and hardly on the H itself."]}, {"charges": "0/−1", "above_valence_edge_in_hse06_ev": {"mean": 2.08, "standard_deviation": 0.27, "sites": 2}, "below_conduction_edge_in_hse06_ev": {"mean": 0.34, "standard_deviation": 0.3, "sites": 2}, "above_valence_edge_by_site_in_hse06_ev": [2.27, null, null, null, 1.88, null], "above_valence_edge_where_all_carriers_are_on_or_beside_the_defect_in_hse06_ev": {"mean": 2.27, "sites": 1}, "above_valence_edge_in_r2scan_ev": {"mean": 1.27, "standard_deviation": 0.27, "sites": 2}, "notes_on_hse06": ["At 2 of the 6 sites neither charge is the lowest anywhere in the gap.", "At 2 of the 6 sites there is no value, as a carrier is spread over the cell at charge 0.", "At 2 of the 6 sites there is no value, as a carrier is spread over the cell at charge 0 and −1.", "At 1 of the 6 sites the spin changes on the atoms beside the H, and hardly on the H itself.", "At 1 of the 6 sites a carrier lies mainly on the film's atoms beyond the defect's first neighbours at charge −1, in a trap that the film has anyway or that the defect made."]}, {"charges": "+1/−1", "above_valence_edge_in_hse06_ev": {"mean": 2.76, "standard_deviation": 0.27, "sites": 4}, "below_conduction_edge_in_hse06_ev": {"mean": -0.29, "standard_deviation": 0.23, "sites": 4}, "above_valence_edge_by_site_in_hse06_ev": [2.65, 2.81, 3.1, null, 2.47, null], "above_valence_edge_where_all_carriers_are_on_or_beside_the_defect_in_hse06_ev": {"mean": 2.85, "standard_deviation": 0.23, "sites": 3}, "above_valence_edge_in_r2scan_ev": {"mean": 1.81, "standard_deviation": 0.2, "sites": 4}, "notes_on_hse06": ["At 4 of the 6 sites it lies above the conduction edge, so charge −1 is at best metastable.", "At 2 of the 6 sites there is no value, as a carrier is spread over the cell at charge −1.", "At 1 of the 6 sites a carrier lies mainly on the film's atoms beyond the defect's first neighbours at charge −1, in a trap that the film has anyway or that the defect made."]}], "vertical_levels": [{"from_charge": "0", "to_charge": "+1", "above_valence_edge_in_hse06_ev": {"mean": 1.32, "standard_deviation": 0.78, "sites": 2}, "below_conduction_edge_in_hse06_ev": {"mean": 1.11, "standard_deviation": 0.81, "sites": 2}, "above_valence_edge_by_site_in_hse06_ev": [1.87, null, null, null, 0.76, null], "notes_on_hse06": ["At 4 of the 6 sites there is no value, as a carrier lay away from the defect, the orbital nearest the gap wasn't the defect's, the changed state wasn't found on it, or a calculation failed. The mean leaves such sites out."]}, {"from_charge": "0", "to_charge": "−1", "above_valence_edge_in_hse06_ev": {"mean": 3.06, "sites": 1}, "below_conduction_edge_in_hse06_ev": {"mean": -0.62, "sites": 1}, "above_valence_edge_by_site_in_hse06_ev": [null, null, null, null, 3.06, null], "notes_on_hse06": ["At 5 of the 6 sites there is no value, as a carrier lay away from the defect, the orbital nearest the gap wasn't the defect's, the changed state wasn't found on it, or a calculation failed. The mean leaves such sites out.", "At 1 of the 6 sites it lies within the conduction band."]}], "u_by_charge_in_hse06_ev": {"0": {"mean": -0.76, "sites": 1}}, "states_in_hse06": [{"charge": "+1", "sites_where_it_is_the_lowest_of_the_charges_tried_somewhere_in_the_gap": 6, "sites_by_unpaired_electrons": {"0": 6}, "bonds_of_the_added_H": {"Sn": {"mean_number": 1.7, "mean_length_angstrom": 1.92}, "Zn": {"mean_number": 0.2, "mean_length_angstrom": 1.92}}, "formation_energy_in_hse06_ev": {"mean": 0.74, "standard_deviation": 0.39, "sites": 6}, "formation_energy_in_r2scan_ev": {"mean": 1.84, "standard_deviation": 0.41, "sites": 6}}, {"charge": "0", "sites_by_where_its_carriers_lie": {"some spread over the cell": 4, "on or beside the defect": 2}, "sites_where_it_is_the_lowest_of_the_charges_tried_somewhere_in_the_gap": 0, "sites_by_unpaired_electrons": {"1": 2}, "sites_by_element_with_most_spin": {"Sn": 2}, "spin_on_the_added_H_where_the_state_has_unpaired_electrons": {"mean": 0.1, "standard_deviation": 0.05, "sites": 2}, "bonds_of_the_added_H": {"Sn": {"mean_number": 1.0, "mean_length_angstrom": 1.83}, "Zn": {"mean_number": 0.5, "mean_length_angstrom": 1.82}}, "formation_energy_in_hse06_ev": {"mean": 4.18, "standard_deviation": 0.2, "sites": 2}, "formation_energy_in_r2scan_ev": {"mean": 4.32, "standard_deviation": 0.18, "sites": 2}}, {"charge": "−1", "sites_by_where_its_carriers_lie": {"on or beside the defect": 3, "some spread over the cell": 2, "some trapped elsewhere in the film": 1}, "sites_where_it_is_the_lowest_of_the_charges_tried_somewhere_in_the_gap": 0, "sites_by_unpaired_electrons": {"0": 4}, "the_guests_spin_and_bonds_are_of": "the 3 of these sites with no carrier elsewhere", "bonds_of_the_added_H": {"Sn": {"mean_number": 1.7, "mean_length_angstrom": 1.86}, "Zn": {"mean_number": 0.3, "mean_length_angstrom": 1.92}}, "formation_energy_in_hse06_ev": {"mean": 6.24, "standard_deviation": 0.4, "sites": 4}, "formation_energy_in_r2scan_ev": {"mean": 5.44, "standard_deviation": 0.39, "sites": 4}}], "film": {"cells": 6, "atoms_in_a_cell": {"O": 63, "Sn": 21, "Zn": 21}, "atoms_of_all_its_cells_by_number_of_bonds_in_r2scan": {"O": {"2": 3, "3": 251, "4": 124}, "Sn": {"4": 1, "5": 35, "6": 90}, "Zn": {"3": 5, "4": 87, "5": 31, "6": 3}}, "density_in_r2scan_rvv10_g_per_cm3": 6.31, "static_dielectric_constant_in_r2scan": 15.21, "electronic_dielectric_constant_in_r2scan": 4.31, "gap_in_hse06_ev": 2.5, "gap_in_r2scan_ev": 1.29, "cells_found_to_trap_one_hole_stably_with_nothing_added_in_hse06": "6 of 6", "level_of_that_hole_above_valence_edge_in_hse06_ev": {"mean": 0.72, "standard_deviation": 0.16, "sites": 6}, "cells_found_to_trap_one_electron_stably_with_nothing_added_in_hse06": "0 of 6"}, "run_times": ["a batch of r²SCAN relaxations in our DFT code, 74 runs (105 atoms): 14 to 823 s each on 16 vCPUs (AMD EPYC).", "a batch of r²SCAN single points in our DFT code, 6 runs (105 atoms): 11 to 14 s each on 16 vCPUs (AMD EPYC).", "a batch of HSE06 relaxations in our DFT code, 32 runs (2 to 105 atoms): 13 to 1,428 s each on 16 vCPUs (AMD EPYC).", "a batch of HSE06 single points in our DFT code, 8 runs (105 atoms): 33 to 284 s each on 16 vCPUs (AMD EPYC)."]}